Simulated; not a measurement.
{"formula": "RbLiHfS3", "space_group": "Cmcm", "property": "point defect", "of": {"defect": "Ba on Rb's site"}, "method": {"name": "HSE06 supercell at one k-point, with the atoms held where r²SCAN left them after a search in PBEsol, and corrected for its size", "program": "VASP 6.6.1, with our DFT code for the band gap and the permittivities, and pydefect 0.10.1 for the correction"}, "notes": ["Charges from +1 to −1 were calculated, in a supercell of 60 atoms whose images lie 10.0 Å apart. There, at one mean-value k-point, away from Γ, VASP relaxed ten defect structures with PBEsol, and then, with r²SCAN, the best at each charge that the defect held. A relaxation stops, often at its first step in the second functional, once it is predicted to gain under 4 meV more in the first or 8 meV in the second, and that gain is counted. One that runs out of steps may have up to 50 meV left. The size correction (after Kumagai and Oba) uses a static permittivity of 7 to 42 by axis.", "Only the nearest neighbours are listed, so longer bonds may be left out.", "The remaining notes are on the crystal's structure and ground state.", "The gap in r²SCAN is typically 20 to 30% too narrow, by our tests."], "caution": "Some of these results are doubtful; see the notes after them.", "values": {"host_band_gap_eV": 2.51, "stable_charges": [1, 0], "further_charges_may_be_stable": true, "transition_levels": [{"charges": "+1/0", "above_valence_band_eV": 2.5, "below_conduction_band_eV": 0.02, "kind": "shallow donor"}]}, "structure": {"cell": {"a": 3.789, "b": 14.504, "c": 9.967}, "sites": [["Rb", "4c", 0, 0.2624, 0.25], ["Li", "4c", 0, 0.5432, 0.25], ["Hf", "4a", 0, 0, 0], ["S", "4c", 0, 0.9517, 0.25], ["S", "8f", 0, 0.3837, 0.5433]], "relaxed_in": "r²SCAN", "starting_structure": "a calculated one, made by putting other elements into a structure from the Materials Project or the Crystallography Open Database and relaxing it with the learned potential PET-OMat"}, "ground_state": {"method": "r²SCAN", "program": "our DFT code", "energy_above_hull_meV_per_atom": 6, "magnetic_order": "none"}, "notes_on_the_results": {"notes": ["VASP then ran HSE06 on two of the defect's structures and on the perfect cell, with the atoms held. Those are the states that were stable in r²SCAN or might become so, and the hybrid hasn't tested any other charge. The valence-band top is the perfect cell's highest level, moved by r²SCAN's step from its k-point to the true top, and the gap of 2.5 eV is HSE06's by our DFT code. These values leave out spin–orbit coupling, which narrows the ground state's gap by 0.02 eV.", "As the Fermi level rises through the gap, the defect's charge goes from +1 to 0. (+1/0) is shallow: no deeper state of its electron was found, and a hydrogen-like model with a calculated band mass of 0.58 free-electron masses binds it by roughly 0.016 eV. No negative state was found to be stable in the gap.", "Counting from the valence-band top, the study from r²SCAN's energies, in the same gap, has (+1/0) shallow, about 0.016 eV from the conduction-band bottom by a hydrogen-like model.", "At a charge of +1, it has 8 S at 3.20 to 3.46 Å, 2 Li at 3.72 Å and 2 Rb at 3.94 Å, where Rb had 8 S at 3.33 to 3.51 Å, 2 Li at 3.70 Å and 2 Rb at 3.79 Å.", "In HSE06 some of the charge is in a band at a charge of 0, so that state is left out.", "At a charge of −1 the extra electrons spread widely from each of the search's usual starting structures that settled in PBEsol, whose conduction band lies too low. So four distorted starting structures were relaxed again at a k-point where that band lies 0.42 eV higher. None gave a settled structure with those electrons localised in the gap. A DX centre isn't ruled out.", "These further numbers aren't settled. A state at a charge of 0 isn't counted, since some of the charge is in a band. If it is counted, then by HSE06's own states, at +1 and 0, (+1/0) lies 0.02 eV below the conduction-band bottom. The energy of so spread an electron depends on the cell. At its one k-point, the perfect crystal's lowest empty level lies 0.16 eV above the conduction-band bottom, and the electron gains up to 0.10 eV by exchange with itself.", "A shallow level's depth isn't the hybrid's own, since the model takes its mass and permittivity from the study in r²SCAN. HSE06 often makes so wide a gap too narrow, by a few tenths of an eV or, in the widest, by over 2 eV, so levels may lie further from one edge or both than is given, and one just inside the true gap may be missed.", "Another form of this crystal is 2 meV per atom lower, so this one may be unstable to a distortion that this supercell can't hold."], "on_the_method": {"known_error": "Twenty donors' levels were 0.13 eV from measured ones on average, but the eight deeper than 0.1 eV were 0.3 off and the worst 1.2."}}, "run_times": {"this_property": ["Our DFT code, r²SCAN single point (12 atoms, 48 k-points): 9 s on 4 vCPUs (AMD EPYC).", "Our DFT code, HSE06 single point with band energies (12 atoms, 48 k-points, bands at 3 k-points): 77 s on 16 vCPUs (AMD EPYC).", "Our DFT code, r²SCAN single point with band energies (12 atoms, 80 k-points, bands at 4 k-points): 11 s on 4 vCPUs (AMD EPYC).", "Our DFT code, r²SCAN DFPT Γ-point phonons, permittivity and Born charges with their ground state (12 atoms, 81 k-points, 375-point k-mesh for the density and further k-points of its own for the field's response): 87 s on 16 vCPUs (AMD EPYC).", "pydefect, finite-size charge corrections, 10 runs: 2 to 5 s each on 4 vCPUs (Intel Xeon), summing to 28 s.", "Its runs, timed or not, include those on the perfect crystal, and the semilocal search for the defect's structures."]}}